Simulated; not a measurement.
{"material": "amorphous SiO₂/largely crystalline HfO₂ with an oxide layer of 75% Sm and 25% Ta", "family": "dipole layers between amorphous silica and largely crystalline hafnia", "design": {"dopant": "Sm", "codopant": "Ta", "share": 25}, "added_cations_1e14_per_cm2": {"Sm": 5.44, "Ta": 1.81}, "method": "Learned potentials made this structure. NEP89 quenched the two films, and PET-MAD relaxed them, and then, with every mass set to 25 u, melted the middle of the stack at 5000 K, held it at 3200 K for 4.5 ps, cooled it to 1400 K in 9 ps and then to 100 K, and relaxed it. r²SCAN in our DFT code at 500 eV (PAW, Γ point, dipole correction) then relaxed it for up to 12 steps, towards 0.12 eV/Å. Atoms tagged 0 stayed where the potentials put them, and those tagged 2 moved as one body. The undoped stacks' and crystalline oxides' values were calculated beforehand in our DFT code, with the same PAW files. A threshold shift is the vacuum step of a blank, which is the same stack with a layer of HfO₂, less this stack's. The learned potential is poor for open 4f shells, so it melted Y in place of Sm, and only the DFT relaxation tells the two apart. There Sm is trivalent, with its 4f electrons held in the core, so their levels are left out of the gap.", "check_against_measurements": "This method missed its check: for six elements, differences between mean shifts were 0.32 V off, where 0.25 was allowed and predicting no change gives 0.44. That supports a large change's direction, and not its size. The other quantities are unchecked. No measured shift was compared for Sm.", "limits": "There is no silicon channel, gate metal or fixed charge, and the layer was put at the interface by hand. The potentials have no explicit long-range electrostatics. PET-MAD's energies favour large dipoles more than r²SCAN's do, so it probably exaggerates differences between layers. The slab's free faces can set its gap. The melt's height is fixed by an assumed volume for each oxide, which the added thickness mostly repeats.", "note": "This is one small glass. Its step scatters from glass to glass by 0.6 to 1.2 V, depending on the layer, so only the mean of many is a prediction. A state's shares are as our DFT code divides it among the atoms, and another division would give other shares.", "caution": "Some of these results are doubtful; see the notes after them.", "zero_of_the_shifts": "The blank only adds HfO₂ to HfO₂, which should shift nothing, yet its vacuum step lies 0.26 ± 0.05 V from that of the stack with no layer, for an unknown cause. So the zero of these shifts is unsure by about that much, and those from the blank were mostly more negative than the measured ones.", "threshold_shift_of_all_cells_V": {"mean": -0.351, "standard_error": 0.07, "cells": 128, "mean_from_the_stack_with_no_layer": -0.087}, "r2SCAN": {"vacuum_step_hafnia_less_silica_eV": -1.716, "slab_gap_eV": 3.946, "highest_filled_state_shares": {"O": 0.95, "Si": 0.0, "Hf": 0.03, "Ta": 0.0, "Sm": 0.02}, "lowest_empty_state_shares": {"O": 0.4, "Si": 0.0, "Hf": 0.6, "Ta": 0.0, "Sm": 0.0}, "threshold_shift_V": 0.614, "largest_force_left_eV_per_angstrom": 0.27, "dopants": {"Sm": {"effective_coordination_number": 5.4, "oxygen_bond_angstrom": 2.343, "share_of_its_oxygens_on_Si": 0.39, "share_of_its_oxygens_on_Hf": 0.39}, "Ta": {"effective_coordination_number": 4.69, "oxygen_bond_angstrom": 1.917, "share_of_its_oxygens_on_Si": 0.2, "share_of_its_oxygens_on_Hf": 0.4}}, "Si_O_Si_bridges": 44, "oxygens_on_one_Si": 8, "O_O_bonds": 0}, "structure_from_the_learned_potentials": {"cell_angstrom": [10.5, 10.5, 29.0], "elements": "O Si O Si O O Si Si O Si O Si O O O O Si O O O O Si Si O O O Si O O O O O Si O O O O Si O O O O Si O O Si Si Si O O O Si O O Si O O O O O O Si Si O O O O O Si Si Si Si O O O O O Hf O Hf O Hf O O O O Hf O O O Hf O O O Hf Hf O O O O O Hf O O O Hf O O O O O Hf Hf Hf Hf Hf Hf O O Hf O O O O Hf Hf O Hf O O Hf O Hf O O O O Hf Hf Hf O O O O Ta O Sm O O O Sm Sm O Ta Sm O O O Sm O O O O O O Sm", "tags": "1100011110000011101010000110011010101000100101000000110010011111111111001212111211112212122112111112212212221221121221222122121222221111221212111111111111111111111111", "positions_angstrom": [[5.842, 10.013, 16.294], [6.319, 2.675, 10.888], [5.775, 4.204, 5.333], [0.482, 7.724, 5.976], [7.397, 4.171, 7.343], [2.749, 3.49, 9.66], [5.599, 10.213, 11.005], [2.922, 8.136, 13.997], [7.444, 3.372, 11.843], [7.151, 4.893, 5.896], [1.87, 5.605, 8.211], [2.647, 4.184, 8.222], [4.549, 8.046, 6.234], [10.038, 4.964, 7.207], [6.886, 2.626, 9.397], [6.587, 5.46, 10.573], [6.249, 6.739, 9.659], [0.224, 9.252, 5.432], [7.614, 7.593, 9.424], [6.677, 8.81, 7.347], [4.95, 3.496, 11.092], [1.114, 0.074, 5.884], [10.056, 5.0, 5.576], [2.691, 8.866, 8.137], [0.391, 0.531, 7.252], [0.564, 6.486, 12.505], [3.438, 3.97, 11.03], [0.072, 7.45, 7.552], [1.223, 1.496, 5.103], [10.31, 6.008, 9.787], [0.697, 1.505, 11.937], [8.544, 4.627, 5.072], [2.782, 9.394, 9.685], [0.797, 4.043, 5.096], [2.587, 3.358, 12.25], [3.434, 2.932, 5.387], [6.752, 9.911, 9.857], [5.918, 7.465, 6.865], [4.088, 4.281, 7.486], [10.306, 6.548, 5.094], [4.192, 8.637, 14.898], [8.363, 1.619, 7.438], [0.286, 5.98, 8.232], [0.164, 4.067, 11.458], [2.669, 10.062, 5.938], [7.295, 5.017, 11.99], [9.507, 0.617, 8.06], [7.537, 9.067, 8.692], [5.611, 6.534, 8.157], [2.092, 7.518, 5.924], [8.942, 9.605, 8.165], [4.738, 3.371, 6.29], [5.525, 9.668, 12.581], [9.864, 1.148, 9.566], [7.131, 2.637, 7.827], [1.788, 3.089, 7.349], [8.721, 5.772, 11.938], [5.706, 2.26, 7.06], [6.842, 6.506, 5.928], [6.598, 5.154, 13.429], [4.181, 10.069, 10.202], [0.258, 0.429, 10.733], [3.678, 7.124, 11.209], [5.114, 7.524, 10.538], [3.38, 5.573, 10.984], [2.531, 8.039, 10.547], [0.678, 3.213, 13.982], [1.631, 10.462, 9.987], [0.983, 3.049, 12.397], [10.253, 5.643, 11.385], [1.808, 2.898, 5.712], [3.081, 8.616, 6.572], [3.805, 0.512, 18.233], [2.028, 9.038, 23.924], [1.89, 2.861, 20.007], [5.528, 9.036, 23.92], [2.324, 6.908, 14.874], [0.063, 6.672, 19.79], [8.93, 8.01, 20.308], [3.779, 2.639, 23.486], [0.616, 8.322, 18.755], [3.679, 1.773, 19.777], [8.669, 7.075, 18.168], [7.388, 0.022, 18.358], [3.781, 4.108, 22.095], [7.28, 4.107, 22.104], [5.426, 4.252, 18.281], [2.037, 6.595, 23.869], [7.346, 4.888, 18.394], [0.278, 4.111, 22.108], [7.278, 2.634, 23.491], [8.68, 8.954, 16.685], [5.502, 0.174, 20.215], [9.028, 6.594, 23.876], [3.997, 6.894, 19.723], [0.222, 1.682, 19.711], [3.54, 8.506, 18.62], [5.932, 7.932, 19.266], [2.122, 5.879, 19.979], [2.032, 3.787, 23.916], [7.282, 1.382, 21.905], [5.378, 9.705, 18.291], [3.786, 6.637, 21.91], [0.271, 1.385, 21.91], [0.429, 2.876, 17.897], [5.531, 5.226, 22.392], [0.276, 9.357, 22.11], [7.281, 6.635, 21.914], [3.662, 3.244, 18.335], [3.777, 9.356, 22.104], [9.026, 3.786, 23.924], [9.107, 3.93, 17.783], [1.88, 4.27, 18.227], [3.78, 7.888, 23.497], [1.97, 9.829, 18.212], [0.278, 7.89, 23.504], [9.028, 5.227, 22.4], [2.003, 0.312, 20.142], [5.53, 1.343, 23.856], [7.278, 7.887, 23.5], [3.777, 1.382, 21.904], [9.06, 0.224, 20.324], [7.28, 9.354, 22.106], [5.53, 6.592, 23.87], [9.183, 9.25, 18.716], [0.277, 2.639, 23.494], [8.853, 2.658, 19.46], [5.529, 10.47, 22.387], [0.28, 6.637, 21.918], [9.026, 9.038, 23.928], [2.027, 10.474, 22.393], [5.526, 3.785, 23.917], [7.427, 6.543, 19.769], [6.549, 6.929, 15.942], [8.222, 2.598, 16.513], [9.043, 5.389, 20.363], [2.026, 1.347, 23.861], [9.027, 10.474, 22.394], [7.306, 1.394, 19.852], [2.031, 5.227, 22.394], [2.15, 4.801, 16.345], [9.024, 1.344, 23.867], [5.748, 2.652, 19.539], [4.156, 5.879, 18.004], [5.178, 10.375, 14.417], [3.721, 0.899, 14.337], [6.935, 3.507, 14.879], [0.033, 0.265, 18.279], [5.949, 1.23, 11.404], [9.557, 7.237, 14.769], [8.159, 0.441, 15.922], [4.299, 6.175, 15.83], [3.702, 7.397, 12.778], [8.348, 7.051, 16.229], [1.384, 0.771, 14.638], [6.589, 1.256, 14.503], [1.884, 10.227, 16.368], [9.993, 9.712, 11.408], [0.635, 5.424, 14.809], [1.832, 9.255, 13.587], [9.02, 5.139, 16.066], [0.131, 5.348, 18.296], [5.451, 4.249, 16.238], [5.507, 5.494, 20.206], [9.837, 10.496, 14.531], [10.255, 8.657, 13.217]]}, "structure_after_r2SCAN": {"cell_angstrom": [10.5, 10.5, 29.0], "elements": "O Si O Si O O Si Si O Si O Si O O O O Si O O O O Si Si O O O Si O O O O O Si O O O O Si O O O O Si O O Si Si Si O O O Si O O Si O O O O O O Si Si O O O O O Si Si Si Si O O O O O Hf O Hf O Hf O O O O Hf O O O Hf O O O Hf Hf O O O O O Hf O O O Hf O O O O O Hf Hf Hf Hf Hf Hf O O Hf O O O O Hf Hf O Hf O O Hf O Hf O O O O Hf Hf Hf O O O O Ta O Sm O O O Sm Sm O Ta Sm O O O Sm O O O O O O Sm", "tags": "1100011110000011101010000110011010101000100101000000110010011111111111001212111211112212122112111112212212221221121221222122121222221111221212111111111111111111111111", "positions_angstrom": [[6.337, 9.845, 15.919], [6.267, 2.678, 10.887], [5.775, 4.204, 5.333], [0.482, 7.724, 5.976], [7.397, 4.171, 7.343], [2.744, 3.42, 9.634], [5.654, 10.214, 10.889], [3.183, 8.132, 13.972], [7.382, 3.385, 11.875], [7.151, 4.893, 5.896], [1.87, 5.605, 8.211], [2.647, 4.184, 8.222], [4.549, 8.046, 6.234], [10.038, 4.964, 7.207], [6.859, 2.646, 9.406], [6.629, 5.414, 10.455], [6.263, 6.741, 9.63], [0.224, 9.252, 5.432], [7.614, 7.618, 9.448], [6.677, 8.81, 7.347], [4.914, 3.511, 11.146], [1.114, 0.074, 5.884], [10.056, 5.0, 5.576], [2.691, 8.866, 8.137], [0.391, 0.531, 7.252], [0.746, 6.179, 12.324], [3.404, 3.98, 10.982], [0.072, 7.45, 7.552], [1.223, 1.496, 5.103], [10.245, 5.99, 9.749], [0.826, 1.422, 11.824], [8.544, 4.627, 5.072], [2.83, 9.386, 9.665], [0.797, 4.043, 5.096], [2.491, 3.488, 12.226], [3.434, 2.932, 5.387], [6.815, 10.018, 9.769], [5.918, 7.465, 6.865], [4.088, 4.281, 7.486], [10.306, 6.548, 5.094], [4.59, 8.584, 14.634], [8.363, 1.619, 7.438], [0.286, 5.98, 8.232], [0.044, 3.868, 11.211], [2.669, 10.062, 5.938], [7.252, 5.059, 11.908], [9.507, 0.617, 8.06], [7.537, 9.067, 8.692], [5.611, 6.534, 8.157], [2.092, 7.518, 5.924], [8.942, 9.605, 8.165], [4.738, 3.371, 6.29], [5.764, 9.495, 12.348], [9.896, 1.2, 9.528], [7.131, 2.637, 7.827], [1.788, 3.089, 7.349], [8.752, 5.652, 11.931], [5.706, 2.26, 7.06], [6.842, 6.506, 5.928], [6.468, 5.282, 13.286], [4.243, 10.066, 10.095], [0.303, 0.405, 10.619], [3.734, 7.076, 11.193], [5.158, 7.514, 10.532], [3.41, 5.569, 10.765], [2.607, 8.078, 10.62], [0.492, 3.127, 13.788], [1.685, 10.463, 9.901], [0.91, 2.987, 12.242], [10.248, 5.469, 11.289], [1.808, 2.898, 5.712], [3.081, 8.616, 6.572], [4.284, 0.157, 17.715], [2.535, 8.716, 23.372], [2.442, 2.557, 19.454], [6.035, 8.714, 23.368], [2.49, 7.005, 14.895], [0.578, 6.33, 19.203], [9.454, 7.663, 19.832], [4.286, 2.316, 22.934], [1.115, 8.015, 18.273], [4.202, 1.442, 19.228], [9.223, 6.716, 17.725], [7.878, -0.31, 17.939], [4.288, 3.786, 21.544], [7.787, 3.785, 21.553], [5.876, 3.936, 17.743], [2.544, 6.273, 23.317], [7.774, 4.624, 17.942], [0.785, 3.789, 21.556], [7.785, 2.312, 22.939], [9.104, 8.653, 16.329], [5.982, -0.135, 19.695], [9.535, 6.272, 23.324], [4.48, 6.522, 19.174], [0.758, 1.397, 19.184], [4.041, 8.169, 18.148], [6.423, 7.573, 18.775], [2.587, 5.517, 19.461], [2.539, 3.465, 23.364], [7.789, 1.06, 21.353], [5.856, 9.358, 17.847], [4.294, 6.314, 21.358], [0.778, 1.063, 21.358], [0.919, 2.638, 17.414], [6.038, 4.903, 21.841], [0.783, 9.034, 21.559], [7.788, 6.312, 21.362], [4.175, 2.838, 17.72], [4.284, 9.034, 21.552], [9.533, 3.463, 23.372], [9.594, 3.757, 17.459], [2.476, 3.976, 17.632], [4.287, 7.565, 22.945], [2.474, 9.475, 17.73], [0.785, 7.568, 22.952], [9.535, 4.904, 21.848], [2.496, -0.0, 19.625], [6.037, 1.02, 23.304], [7.786, 7.564, 22.948], [4.284, 1.059, 21.353], [9.576, -0.078, 19.803], [7.788, 9.032, 21.554], [6.037, 6.27, 23.318], [9.708, 8.952, 18.282], [0.784, 2.316, 22.942], [9.388, 2.375, 19.039], [6.036, 10.148, 21.835], [0.787, 6.315, 21.367], [9.533, 8.715, 23.376], [2.534, 10.151, 21.841], [6.033, 3.462, 23.365], [7.904, 6.233, 19.27], [6.813, 6.812, 15.729], [8.639, 2.388, 16.3], [9.604, 4.999, 19.737], [2.534, 1.024, 23.309], [9.534, 10.152, 21.842], [7.82, 1.125, 19.32], [2.538, 4.905, 21.842], [2.753, 4.368, 15.709], [9.532, 1.021, 23.315], [6.237, 2.336, 19.015], [4.52, 5.472, 17.488], [5.556, 10.301, 14.145], [4.154, 0.902, 14.132], [7.622, 3.33, 14.449], [0.543, -0.025, 17.762], [5.879, 1.232, 11.382], [9.702, 7.051, 14.359], [8.568, 0.23, 15.62], [4.837, 5.819, 15.038], [3.807, 7.083, 12.798], [8.638, 6.815, 15.861], [1.792, 0.78, 14.407], [7.057, 1.079, 14.108], [2.36, 9.831, 15.887], [10.01, 9.664, 11.199], [0.958, 5.293, 14.649], [2.252, 9.238, 13.269], [9.245, 4.88, 15.645], [0.743, 5.158, 17.517], [5.997, 3.94, 15.751], [5.983, 5.158, 19.692], [10.279, 10.358, 14.245], [10.627, 8.542, 12.939]]}, "notes_on_the_results": {"known_limit": "Where our DFT code holds a lanthanide's 4f shell in the core, it uses pslibrary's PAW files with an added f projector. That projector was set by agreement with VASP, so a repeat in VASP isn't wholly independent. "}, "run_times": ["melt and quench of 2 cells with the learned potential PET-MAD, 64 runs (166 atoms): 3,091 to 5,809 s each on 4 vCPUs (AMD EPYC, Intel Xeon).", "r²SCAN relaxation in our DFT code, 128 runs (166 atoms): 147 to 1,119 s each on 16 vCPUs (AMD EPYC, Intel Xeon).", "HSE06 single point in our DFT code, 4 runs (166 atoms): 480 to 665 s each on 16 vCPUs (AMD EPYC)."]}